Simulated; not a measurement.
{"formula": "Bi2SnSe4", "space_group": "R-3m", "property": "lattice thermal conductivity", "of": {"temperature_K": 600}, "method": {"name": "the phonons' Boltzmann equation with three-phonon, four-phonon and isotope scattering, and wave-like tunnelling between branches, on forces from r²SCAN+rVV10", "program": "The DFT code, phono3py 4.13 and FourPhonon 1.3, with our own scripts for the force constants", "known_error": "In our tests near 300 K, some in PBEsol, crystals that were too anharmonic for this method or had imaginary modes came out at 0.3 to 4 times the measured value."}, "notes": ["The crystal is taken as perfectly ordered, and any mixing of its elements on one kind of site, as in a solid solution, would usually lower the conductivity, and greatly if their masses differ widely.", "An element's sites are numbered in the order in which the structure lists them.", "Wavevectors q are in the reciprocal axes of the conventional cell.", "The vibrations are calculated without spin–orbit coupling, which can shift them with such heavy atoms.", "The remaining notes are on the crystal's structure and ground state.", "The ground state's two gaps alone don't show whether spin–orbit coupling has inverted the bands.", "Without spin–orbit coupling, the gap in r²SCAN+rVV10 of a compound of Pb, Bi or Po can be far wider than the real one, as it is in PbTe and Bi₂Te₃.", "With spin–orbit coupling a gap in r²SCAN+rVV10 is usually too narrow, unless the bands are inverted, so it needn't be nearer the real one than the gap without."], "caution": "Some of these results are doubtful; see the notes after them.", "structure": {"cell": {"a": 4.168, "c": 39.7}, "sites": [["Bi", "6c", 0, 0, 0.4265], ["Sn", "3a", 0, 0, 0], ["Se", "6c", 0, 0, 0.1318], ["Se", "6c", 0, 0, 0.2892]], "relaxed_in": "r²SCAN+rVV10", "starting_structure": "a calculated one, made by putting other elements into a structure from the Materials Project or the Crystallography Open Database and relaxing it with the learned potential PET-OMat"}, "values": {"conductivity_W_per_m_K": null}, "ground_state": {"method": "r²SCAN+rVV10", "program": "dft", "energy_above_hull_meV_per_atom": 10, "magnetic_order": "none"}, "notes_on_the_results": {"notes": ["The conductivity isn't settled, since in displacements as large as thermal motion's at 600 K the cubic forces are 30.4% of the harmonic ones, and we trust force constants of the lattice at rest only up to 30%. The fitted force constants give no imaginary phonon.", "Its phonons' widths are on average 13.9% of their frequencies, where we trust this perturbation theory only up to 8%. Much of the heat would pass by tunnelling between modes, which this method overestimates in a crystal of weakly bound layers, chains or molecules. The solution itself came to 0.65 W/(m K), as a mean over directions. That and the figures below may be far off, and count as no values. In our tests, crystals that were too anharmonic mostly came out at 0.4 to 0.9 times their measured conductivities, but CuI at 4 times. The force constants were fitted to the forces in 114 randomly displaced supercells, with Born charges found by perturbation theory with r²SCAN.", "By direction, the solution came to 0.78 W/(m K) in the plane of a and b, and 0.38 along c. The lowest isn't settled, since much of it is tunnelling between modes, which this method overestimates across weakly bound layers or chains.", "The heat capacity is 1.45 MJ/(m³ K). In displacements as large as classical thermal motion's, the cubic forces are 30% of the harmonic ones. The strongest bonds set that figure, which says little of a loosely held atom. Over all the modes, most of which carry little heat, the phonons' widths are on average 13.9% of their frequencies. Four-phonon collisions make 17% of the scattering of those that carry the heat.", "Half of the heat is carried by phonons below 26 cm⁻¹, and nine tenths below 107, in a spectrum that reaches 176. Half is carried by free paths of over 6.6 nm, in modes that hold 1.2% of the heat capacity. Half is carried by phonons that are faster than 1.3 km/s, and half by those that live longer than 5.0 ps. These medians follow whichever modes still carry the heat, so more scattering can raise them.", "By frequency, in steps of 20 cm⁻¹ from zero, the shares of the heat are 31, 36, 14, 3, 5, 4, 2 and 4%, with 1% above 160. By branch, counted from the lowest at each wavevector, the first 6 carry 26, 22, 21, 5, 5 and 3%, and the other 15 together 19%.", "These are the 8 modes with the largest shares of the heat on this mesh of 1,521 wavevectors, each with its number of equivalent wavevectors, its frequency, speed and lifetime, and their joint share: branch 3 at q = (1/13, 0, 0), ×6, 24 cm⁻¹, 3.1 km/s, 6.9 ps, 3.2%; branch 3 at q = (0, 0, 1/3), ×2, 7 cm⁻¹, 2.4 km/s, 100 ps, 3.1%; branch 3 at q = (0, 1/13, 1/3), ×6, 23 cm⁻¹, 2.9 km/s, 7.9 ps, 2.9%; branch 2 at q = (1/13, 0, 1/3), ×6, 13 cm⁻¹, 1.7 km/s, 22 ps, 2.8%; branch 2 at q = (1/13, 0, 0), ×6, 14 cm⁻¹, 2.0 km/s, 13 ps, 2.7%; branch 1 at q = (1/13, 0, 1/3), ×6, 11 cm⁻¹, 1.7 km/s, 18 ps, 2.1%; branch 2 at q = (1/13, 0, 2/3), ×6, 13 cm⁻¹, 1.3 km/s, 34 ps, 2.0%; branch 1 at q = (1/13, 0, 0), ×6, 13 cm⁻¹, 1.8 km/s, 12 ps, 1.9%. The modes nearest Γ also stand for the longer waves that the mesh misses, so their shares, and those of the lowest frequencies, depend on the mesh. The four-phonon rates are sampled at random, so the lifetime and share of a mode that is scattered mostly that way can be far off.", "It would be 14% higher without four-phonon scattering, the same with one isotope of each element, and the same by relaxation times, which treat every collision as resisting the flow. Tunnelling between modes gives 43% of it, or 0.28 W/(m K), which is left out of the shares of the heat above. Our own correction for the longest sound waves, which phono3py's mesh samples poorly, gives 4% of the conductivity. In grains of 100 nm, whose walls scatter every phonon, it is 0.60 W/(m K), or 92% as much. That includes 0.28 W/(m K) of tunnelling, which was calculated again with the walls' scattering added to the modes' widths. Of the heat in those grains, tunnelling aside, half is carried below 31 cm⁻¹ and nine tenths below 112, and the lowest three branches carry 65%. Tunnelling isn't calculated again for the mean values without four-phonon scattering and with one isotope of each element, but is held at 0.28 W/(m K).", "By the fitted force constants, the lowest optical mode at Γ is 30 cm⁻¹, moving the atoms mostly perpendicular to c, with 81% of its kinetic energy on Bi and 19% on Se (16% on Se1); and the lowest mode of the waves that double the cell, at q = (0, 0, 3/2), is 15 cm⁻¹, moving the atoms mostly perpendicular to c, with 53% of its kinetic energy on Bi, 28% on Se (14% on Se2 and 14% on Se1) and 18% on Sn. Under 40 cm⁻¹ the fit can be off by tens of cm⁻¹, and can hide a weak instability. A mode can be low because its atoms are heavy, so these shares needn't show which atom is held most loosely.", "At 600 K its phonons are strongly damped. Heat then also shifts their frequencies, which is left out, and can change the value by a third or more.", "A separate calculation of its harmonic spectrum, by frozen waves, found no imaginary mode at its own wavevectors."]}, "run_times": {"this_property": ["Drawing of randomly displaced supercells: 1 s on 4 vCPUs (Intel Xeon).", "r²SCAN+rVV10 single point, 116 runs: from 6 s (28 atoms, 12 k-points) to 27 s (35 atoms, 24 k-points) on 16 vCPUs (AMD EPYC), summing to 22 min.", "r²SCAN+rVV10 single point, 2 runs (28 atoms, 2×2×2 k-mesh): 18 to 21 s each on 4 vCPUs (AMD EPYC).", "r²SCAN DFPT permittivity and Born charges with their ground state (7 atoms, 196 k-points, 392-point k-mesh for the density and further k-points of its own for the field's response): 81 s on 16 vCPUs (AMD EPYC).", "phono3py and FourPhonon, phonon Boltzmann transport with three-phonon scattering and randomly sampled four-phonon processes, after a fit of force constants to given forces (7 atoms, 1,521 three-phonon q-points): 4.2 min on 16 vCPUs (Intel Xeon).", "Together these used 7.5 vCPU-hours."]}}